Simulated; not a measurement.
{"material": "amorphous Zr₇₈Ti₂₂ oxide", "family": "amorphous high-κ oxides", "design": {"base": "Zr", "second": "Ti", "second_percent": 22, "third": null, "third_percent": 0, "fourth": null, "fourth_percent": 0, "nitrogen": 0}, "nominal_atomic_percent": {"O": 66.67, "Ti": 7.33, "Zr": 26.0}, "method": "One cell of this glass, which learned potentials quenched from the melt and DFT then relaxed. One cell's values scatter about the glass's. Springs kept the hot anions from pairing. So fast a quench leaves more disorder than a real glass has, and the composition may really crystallise or unmix. VASP then calculated the cells in r²SCAN+rVV10 at one k-point, without spin. A cell counts as relaxed if no force is over 0.15 eV/Å. A learned potential proposes how the ions follow a strain or a field, and directions in which it slides are pinned. That can leave one cell's modulus a fifth too high. The moduli are Voigt's averages, an upper bound. Neighbours are counted within 1.32 times the cation's usual distance to its three nearest anions, and their means are over the cations. The mean bond length averages each kind of bond's median. The formation energy is from the elements' crystals and molecules, whose runs had their own cutoff and k-meshes, with no correction. The electrons' responses are plain r²SCAN's. The spectrum is of independent electrons on a finer mesh, with the empty bands raised by HSE06's shift. Tauc's line is fitted where α is 30,000 to 200,000 per cm, and no gap is given where it ends well below the cells' lowest transitions. The index is at 633 nm, from ε∞ in a finite field, with that spectrum's dispersion.", "check_against_measurements": {"summary": "Against measurements on dense films and bulk glasses of oxides and oxynitrides, this method's mean error, and its root-mean-square error in a change, were: density 1% low and 5% (45 cases); Young's modulus 18% low and 21% (29 cases); index 1% high and 3% (34 cases); dielectric constant κ 3% low and 37% (76 cases); Tauc gap 13% low and 23% (31 cases, and 1 with no value). Over amorphous materials of all sorts, they were 1% high and 2% for 50 bond lengths, and 1% high and 13% for 53 coordination numbers. No formation energy or thermal conductivity was compared.", "properties": {"density": {"bar": "met", "least_change_taken_as_resolved": "12%"}, "Young's modulus": {"bar": "missed, with an error in a change of 21% (23% among films), against a bar of 11% and 64% for predicting no change", "least_change_taken_as_resolved": "26%"}, "refractive index": {"bar": "missed, with an error in a change of 4.1% among films, against a bar of 3.5% and 19% for predicting no change", "least_change_taken_as_resolved": "7%"}, "dielectric constant κ": {"bar": "missed, with an error in a change of 37% (45% among films), against a bar of 15% and 90% for predicting no change", "least_change_taken_as_resolved": "57%"}, "Tauc gap": {"bar": "missed, with an error in a change of 23%, against a bar of 9% and 39% for predicting no change", "least_change_taken_as_resolved": "26%"}, "mean bond length": {"bar": "missed, with an error in a change of 2.7% among films, against a bar of 2% and 22% for predicting no change", "least_change_taken_as_resolved": "4%"}, "mean coordination number": {"bar": "missed, with an error in a change of 13% (15% among films), against a bar of 10% and 69% for predicting no change", "least_change_taken_as_resolved": "17%"}}}, "known_limit": "In the comparison with measurements, five of nine films with much La or Zr had a calculated κ of 1.6 to 1.8 times the measured one, though two of LaLuO₃ had a third too little. So a rise in κ that comes from adding either may not be real.", "atoms_in_the_cell": {"O": 66, "Ti": 7, "Zr": 26}, "density_g_per_cm3": 5.187, "youngs_modulus_gpa": 113.727, "mean_coordination": 6.364, "mean_bond_length_angstrom": 2.087, "formation_energy_ev_per_atom": -3.58, "static_dielectric_constant": 25.354, "refractive_index": 2.238, "tauc_gap_ev": 4.465, "bulk_modulus_gpa": 130.194, "shear_modulus_gpa": 41.984, "electronic_dielectric_constant": 4.81, "hse06_gap_between_levels_at_gamma_ev": 4.318, "failures": [], "structure_from_the_learned_potential": {"cubic_cell_side_angstrom": 10.681, "positions_angstrom": {"O": [[3.144, 0.171, 3.887], [2.769, 4.685, 1.488], [8.2, 0.16, 5.064], [4.947, 7.942, 2.67], [6.137, 9.815, 7.455], [4.152, 6.636, 5.348], [2.572, 1.593, 9.517], [0.85, 6.193, 0.239], [9.853, 2.298, 7.078], [0.776, 3.522, 0.43], [6.608, 5.073, 9.165], [9.842, 5.982, 5.141], [9.158, 3.544, 5.063], [8.159, 2.719, 0.033], [0.906, 1.242, 4.891], [9.5, 1.367, 3.075], [4.032, 10.312, 1.215], [6.561, 5.179, 4.934], [9.736, 4.174, 8.94], [2.628, 6.121, 8.621], [8.214, 5.125, 7.11], [7.387, 8.815, 1.474], [4.587, 5.398, 3.263], [1.343, 3.669, 7.637], [9.902, 6.311, 2.644], [0.977, 10.054, 0.463], [9.701, 8.087, 0.377], [8.117, 0.621, 9.023], [9.229, 8.605, 3.114], [10.467, 1.515, 9.798], [3.772, 9.892, 8.747], [8.463, 7.823, 7.535], [4.922, 7.142, 7.939], [5.106, 5.26, 0.63], [1.385, 3.822, 3.683], [6.187, 2.713, 5.237], [8.877, 0.251, 1.017], [7.304, 6.461, 2.895], [1.354, 8.084, 6.001], [8.248, 5.801, 0.413], [1.482, 8.456, 9.06], [4.403, 7.435, 10.526], [3.059, 1.119, 6.495], [4.961, 1.594, 8.071], [6.191, 10.244, 10.442], [3.629, 9.217, 6.202], [9.934, 9.608, 8.964], [6.616, 8.159, 4.953], [1.765, 5.641, 6.131], [6.289, 0.029, 2.867], [1.958, 1.582, 1.909], [9.605, 3.865, 2.248], [1.165, 9.289, 3.657], [7.328, 2.724, 8.11], [9.726, 8.87, 5.664], [3.138, 3.983, 9.67], [7.246, 7.899, 9.646], [3.695, 3.462, 5.019], [2.314, 8.116, 1.317], [1.774, 6.458, 3.215], [4.622, 4.265, 7.541], [0.915, 10.345, 7.256], [4.272, 2.657, 2.655], [5.364, 2.681, 0.117], [10.503, 6.302, 8.133], [6.936, 3.778, 2.652]], "Ti": [[9.128, 2.317, 8.726], [5.736, 6.746, 4.179], [5.568, 9.557, 1.76], [4.387, 10.588, 7.241], [0.931, 8.107, 0.066], [5.449, 3.579, 3.831], [8.51, 7.296, 1.67]], "Zr": [[4.542, 5.55, 9.286], [0.016, 7.666, 4.19], [7.672, 9.141, 6.201], [8.368, 9.623, 10.222], [2.604, 2.11, 3.92], [8.278, 10.367, 2.904], [2.269, 10.125, 2.095], [1.106, 4.812, 9.398], [6.317, 1.458, 9.507], [6.857, 4.274, 0.655], [9.85, 2.14, 1.091], [3.253, 2.809, 0.731], [8.329, 6.177, 8.902], [8.544, 4.954, 3.705], [3.164, 2.752, 7.822], [3.74, 6.564, 1.641], [1.209, 0.087, 9.216], [3.028, 7.208, 6.929], [2.754, 5.223, 4.526], [6.505, 3.995, 6.808], [10.522, 8.362, 7.506], [9.652, 1.597, 5.119], [5.372, 8.625, 9.256], [1.917, 10.102, 5.467], [0.73, 4.93, 1.995], [10.218, 4.62, 6.696]]}}, "structure_relaxed_by_dft": {"cubic_cell_side_angstrom": 10.64, "positions_angstrom": {"O": [[3.155, 0.172, 3.877], [2.732, 4.644, 1.456], [8.247, 0.121, 5.064], [4.865, 7.895, 2.771], [6.05, 9.849, 7.538], [4.074, 6.626, 5.395], [2.654, 1.684, 9.529], [0.857, 6.215, 0.189], [9.989, 2.344, 6.975], [0.743, 3.525, 0.393], [6.609, 4.963, 9.118], [9.78, 5.887, 5.036], [8.926, 3.533, 5.118], [8.146, 2.597, 10.569], [0.898, 1.258, 4.822], [9.482, 1.348, 3.011], [4.093, 10.116, 1.159], [6.513, 5.151, 4.929], [9.724, 4.153, 8.858], [2.629, 6.039, 8.553], [8.183, 5.328, 7.124], [7.331, 8.785, 1.441], [4.507, 5.355, 3.311], [1.393, 3.71, 7.596], [9.835, 6.261, 2.595], [1.168, 10.066, 0.378], [9.534, 7.869, 0.239], [8.253, 0.487, 8.785], [9.223, 8.558, 3.029], [10.548, 1.506, 9.684], [3.647, 10.015, 8.782], [8.459, 8.247, 7.944], [4.824, 7.254, 7.981], [5.089, 5.202, 0.649], [1.329, 3.828, 3.651], [6.106, 2.706, 5.263], [8.921, 0.15, 0.909], [7.233, 6.466, 2.924], [1.309, 8.11, 5.94], [8.177, 5.686, 0.457], [1.68, 8.348, 8.849], [4.253, 7.368, 10.54], [2.939, 1.114, 6.596], [5.0, 1.677, 7.972], [6.261, 10.253, 10.33], [3.581, 9.232, 6.242], [10.271, 9.451, 9.275], [6.546, 8.074, 5.128], [1.596, 5.669, 6.094], [6.301, 10.615, 2.979], [1.976, 1.547, 1.845], [9.538, 3.795, 2.206], [1.11, 9.292, 3.644], [7.455, 2.665, 7.943], [9.518, 8.561, 5.676], [3.204, 4.007, 9.614], [6.981, 7.736, 9.719], [3.583, 3.407, 5.062], [2.187, 8.068, 1.288], [1.778, 6.426, 3.193], [4.658, 4.365, 7.445], [0.726, 10.341, 7.173], [4.262, 2.646, 2.643], [5.401, 2.579, 0.047], [10.431, 6.352, 8.118], [6.865, 3.743, 2.647]], "Ti": [[9.242, 2.269, 8.605], [5.654, 6.728, 4.257], [5.574, 9.438, 1.898], [4.335, 10.62, 7.246], [0.853, 8.15, 10.522], [5.398, 3.56, 3.859], [8.43, 7.227, 1.686]], "Zr": [[4.576, 5.583, 9.259], [0.008, 7.597, 4.173], [7.61, 9.197, 6.279], [8.328, 9.449, 10.032], [2.548, 2.111, 3.817], [8.301, 10.314, 2.811], [2.297, 10.013, 2.076], [1.118, 4.797, 9.362], [6.449, 1.423, 9.339], [6.796, 4.144, 0.629], [9.858, 2.071, 1.016], [3.326, 2.773, 0.657], [8.306, 6.209, 9.0], [8.466, 4.889, 3.658], [3.228, 2.86, 7.733], [3.625, 6.493, 1.674], [1.42, 0.11, 9.101], [2.941, 7.241, 6.982], [2.697, 5.193, 4.567], [6.572, 4.05, 6.804], [10.506, 8.405, 7.507], [9.6, 1.63, 5.068], [5.19, 8.688, 9.383], [1.894, 10.104, 5.433], [0.69, 4.904, 1.953], [10.198, 4.671, 6.661]]}}, "run_times": ["melt and quench on the learned potential PET-MAD-S 1.6 (with VASP's single points, to correct its pressure), 6 runs (99 to 102 atoms): 4,919 to 7,492 s each on 4 vCPUs (AMD EPYC, Intel Xeon).", "r²SCAN+rVV10 relaxation in VASP, 6 runs (99 to 102 atoms): 416 to 1,902 s each on 16 vCPUs (AMD EPYC, Intel Xeon).", "r²SCAN response to a field in VASP, 4 runs (99 to 102 atoms): 1,101 to 2,874 s each on 16 vCPUs (AMD EPYC, Intel Xeon).", "r²SCAN+rVV10 force constants in VASP, 4 runs (99 to 102 atoms): 539 to 2,205 s each on 16 vCPUs (AMD EPYC, Intel Xeon).", "r²SCAN+rVV10 elastic constants in VASP, 6 runs (99 to 102 atoms): 1,248 to 4,019 s each on 16 vCPUs (AMD EPYC, Intel Xeon).", "HSE06 levels in VASP, 4 runs (99 to 102 atoms): 237 to 352 s each on 16 vCPUs (AMD EPYC, Intel Xeon).", "r²SCAN optical spectrum in VASP, 4 runs (99 to 102 atoms): 729 to 1,103 s each on 16 vCPUs (AMD EPYC, Intel Xeon)."]}